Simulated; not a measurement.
{"formula": "BiCuNiSe3", "space_group": "P2_12_12_1", "property": "band gap", "method": {"name": "HSE06, without phonons or spin–orbit coupling, but for the values that name the coupling", "program": "dft", "known_error": "In our tests on eight compounds of Cr, Fe, Co or Ni without moments, HSE06's gap was always wider than the measured one, by 0.5 to 2.3 eV, about as much as it lay above plain r²SCAN's."}, "notes": ["HSE06's band edges were sought on its k-mesh, at points where the ground state's bands lie at or near their edges, and where its own levels pointed to a narrower gap. So a place that symmetry doesn't fix is usually taken from those bands, and is only rough.", "The change that spin–orbit coupling makes to the gap is from HSE06 made self-consistent with it.", "Coordinates of k are in the reciprocal axes of the conventional cell."], "caution": "The crystal's structure or ground state is in some doubt; see the notes after the results.", "values": {"band_gap_eV": 1.07, "gap_type": "indirect", "valence_top_at": "zone-boundary point k = (0.5, 0.5, 0)", "conduction_bottom_at": "near k = (0.33, 0, 0)", "least_direct_gap_eV": 1.13, "least_direct_gap_at": "near k = (0.33, 0, 0)", "band_gap_with_spin_orbit_eV": 0.93, "gap_type_with_spin_orbit": "direct, or nearly so", "least_direct_gap_with_spin_orbit_eV": 0.93}, "structure": {"cell": {"a": 5.065, "b": 7.912, "c": 13.041}, "sites": [["Bi", "4a", 0.0928, 0.1238, 0.1385], ["Cu", "4a", 0.0245, 0.1163, 0.4399], ["Ni", "4a", 0.0076, 0.6339, 0.7487], ["Se", "4a", 0.2237, 0.1314, 0.9081], ["Se", "4a", 0.2193, 0.3813, 0.7018], ["Se", "4a", 0.2282, 0.6336, 0.9063]], "relaxed_in": "r²SCAN", "starting_structure": "a calculated one from the Open Quantum Materials Database"}, "ground_state": {"method": "r²SCAN", "program": "dft", "energy_above_hull_meV_per_atom": 27, "band_gap_eV": 0.32, "band_gap_with_spin_orbit_eV": 0.26, "magnetic_order": "none"}, "notes_on_the_results": {"notes": ["The coupling changes the ground state's gap by at most a third, and on average narrows its direct gaps by under a third of the least one, so the bands are taken not to be inverted by it.", "The remaining notes are on the crystal's structure and ground state.", "The ground state's band edges weren't searched for again with spin–orbit coupling, so its gap with that may be too wide."]}, "run_times": {"this_property": ["HSE06 single point with band energies (24 atoms, 30 k-points, bands at 12 k-points): 1.9 min on 32 vCPUs (Intel Xeon).", "HSE06 single point with band energies, 2 runs (24 atoms): 2.5 min (8 k-points, bands at 10 k-points) and 3.8 min (18 k-points, bands at 11 k-points) on 16 vCPUs (Intel Xeon).", "HSE06+SOC single point with band energies, 3 runs (24 atoms, 18 k-points): from 16 min (bands at 3 k-points) to 32 min (bands at 9 k-points) on 32 vCPUs (Intel Xeon), summing to 75 min.", "Together these used 43 vCPU-hours."]}}